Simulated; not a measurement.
{"property": "core-level binding energies and their shifts (XPS)", "surface": "amorphous SiO₂ with 2.1 OSiMe₃ and 2.1 OH per nm²", "species": "HfF4 (hafnium tetrafluoride), adsorbed whole. Its Hf is bonded to 2 O of the surface.", "structure_from": "r²SCAN+rVV10 in our DFT code relaxed it, after a search with a learned potential. It's the lowest structure found in which the adsorbate stays whole, and its reactions, which may lead lower, weren't searched for. In that functional it lies at -1.49 eV from the clean slab and the free adsorbate.", "series": ["Core levels after adsorption of compounds of Hf on amorphous SiO₂ with 2.1 OSiMe₃ and 2.1 OH per nm², changing the ligands", "Core levels after adsorption of HfF4 on amorphous SiO₂, changing how the surface is ended"], "slab": "The slab was cut from a glass that the learned potential PET-MAD-S 1.6 quenched from the melt, and that r²SCAN+rVV10 relaxed to zero stress. Its lower part is held, and the cut bonds there are capped with H or OH. That potential chose which silanols to condense, and annealed the top, and r²SCAN+rVV10 then chose among several forms. SiMe₃ took the place of H in half of the silanols. Here its cell has 60 O, 32 Si, 36 H, 9 C, Hf and 4 F in all, on 1.45 nm², which makes 0.69 of the added species per nm². This is one patch of 1.5 nm² of one glass, whose sites differ from each other and from other patches'. It has strained small rings, and hollows about 5 Å deep. The clean face is metastable, as a rearranged form of a slab of 137 atoms lies about 0.1 eV lower in r²SCAN+rVV10.", "definition": "A binding energy is the energy that takes one electron out of that atom's core shell, with the other electrons relaxed and the nuclei held, as in the main line of an X-ray photoelectron spectrum (XPS). It counts from the clean face's vacuum level, with the substrate's own lines held where they are on the clean face, as spectra are aligned in practice. A measured spectrum counts from the sample's Fermi level, and so lies several eV lower, so it's the distances between the lines here, the substrate's included, that compare with one. A shift is this line less the other, so that a positive one is a higher binding energy. Its initial-state part is the change in the depth of the shell's Kohn–Sham level without a hole, and its final-state part is the rest, which is negative where the hole is better screened. Satellites, multiplets and vibrations are left out.", "method": "Plane-wave PAW DFT in VASP 6.6.1, in r²SCAN, HSE06 and PBEsol, all on that one structure, with a cutoff of 450 eV, real-space projectors, Gaussian smearing of 0.05 eV, the Γ point, and the Coulomb kernel cut off across the vacuum. The PAW files are O, Si_GW, H, C, Hf_sv_GW and F. Each energy is the difference of two self-consistent total energies, with and without the hole (ΔSCF). The hole is spherical and has no spin, and the rest of the core is frozen. The runs have no spin. The electron leaves the slab. Our own classical correction turns the thin slab, with a hole in every cell, into a thick solid with one hole. It treats the hole as a charge in a layered dielectric (after Komsa and Pasquarello, Phys. Rev. Lett. 110, 095505, 2013), whose permittivity is the slab's own answer to a field in r²SCAN. With a hole the bands' fillings are held, with few or no empty bands, so VASP's warnings of too few bands and of their order are expected. The energy is minimised until a step gains under 3 meV, or for at most 16 steps (twice, if those still gain over 30), in PBEsol from the ground state's orbitals, and then in each other functional from the last one's. That aims at the state which grows out of the ground state, though where the hole pulls an empty level down, electrons can drift into it. Charges are Bader's, from critic2, and count the hole's own. They're only a rough guide to a shift, since a hole makes its atom's basin swell, and the border between two atoms of one element moves easily. So a species' gain of Bader electrons overstates what the hole draws from the slab, most of all where its atom is bonded to the surface. A bond here is a distance within about 0.4 Å of the sum of two covalent radii.", "scale": "The calculation gives only differences, so each functional is made to match one measured line of each element, which no shift depends on: Hf 4f7/2 at 14.2 eV from the Fermi level in hafnium (as given by the X-Ray Data Booklet), with HSE06 made to match r²SCAN on HfCl4 gas instead; F 1s at 694.31 eV in HF gas (as given by Beach, 1985); O 1s at 539.9 eV in H2O gas (as given by Ozaki et al., 2016); Si 2p3/2 at 107.1 eV in SiH4 gas (our estimate from the 107.3 eV that Ozaki et al., 2016 give for Si 2p, which we take for the doublet's centre). ", "known_errors": "Our lab check was on OH, water and small molecules on oxides, half of them on TiO₂. r²SCAN missed 14 measured shifts between two lines of one element in one sample by 0.30 eV on average, or 11% of their mean size (HSE06 by 0.31 eV and PBEsol by 0.29 eV), and by 1.1 at most, and had the right sign in 14 of the 14 of 0.2 eV or more. It missed 4 distances between lines of unlike elements by 0.34 eV on average, or 0.16% (HSE06 by 0.26 eV and PBEsol by 0.53 eV), and by 0.5 at most. That met our own marks. It had no case like this one, with such a species on this sort of substrate, so these values' errors may be larger. A transition metal's own line in a compound is less sure: r²SCAN missed 6 measured shifts of Ti, Cr, Fe and Co between gases by 0.45 eV on average, or 18% (HSE06 by 0.30 eV). The scale of Hf is set in a metallic crystal, and carries over to other materials less well. On such scales r²SCAN's binding energies of gases were off from measurements by -0.1 to +0.1 eV for Sn, -1.2 to -0.3 eV for Ti, -1.1 to -0.3 eV for Cr, +0.3 to +0.4 eV for Fe and +0.2 to +0.9 eV for Co (at most 0.3%), and no other element was tested. A distance between such a line and another element's has that error too, and shifts between like compounds should be surer. On the molecules by which we chose the PAW files, r²SCAN's shifts differed on average from those of all-electron PySCF, whose whole core relaxes, by 0.04 eV for Hf (2%; 3 molecules; 0.25 eV in the final-state part alone), 0.03 eV for F (3%; 8 molecules; 0.01 eV in the final-state part alone), 0.03 eV for O (2%; 8 molecules; 0.05 eV in the final-state part alone) and 0.18 eV for Si (7%; 6 molecules; 0.11 eV in the final-state part alone). In tests on a few insulators and semiconductors, a line moved by 0.03 eV on average and 0.16 at most with the holes twice as far apart, at the same coverage (21 holes, in PBEsol); by 0.03 eV on average and 0.10 at most with a thicker slab (9 holes, in PBEsol); by 0.01 eV on average and 0.08 at most with a finer k-mesh (15 holes, in PBEsol); by 0.03 eV on average and 0.13 at most with a cutoff of 600 eV and exact projectors (9 holes, in r²SCAN). Between our thin slabs of one compound, the distance of the substrate's own lines from each other varies by up to about 0.4 eV (0.7 in SrTiO₃). No shift of a surface species from a free molecule was checked against measurements, and such a one also has the error of the face's vacuum level. The lines are for this coverage, and include the field of the species in the other cells. In three PBEsol tests outside metals, a quarter of the coverage moved a line by 0.14 to 0.37 eV, or 14 to 27% of the species' change to the vacuum level. A line also depends on its structure: bonds 0.02 Å shorter moved one molecule's Hf 4f by 0.22 eV.", "substrate": {"about": "Its own lines are of a hole on one atom near the clean slab's middle, which is only 7 Å under its outermost atoms, moved by their initial-state shifts to the mean of that element's atoms there.", "binding_energy_eV": {"Si 2p3/2": {"r²SCAN": 108.38, "HSE06": 108.42, "PBEsol": 108.13}, "O 1s": {"r²SCAN": 537.58, "HSE06": 537.54, "PBEsol": 537.54}}, "standard_deviation_of_those_atoms'_levels_in_r²SCAN_eV": {"Si": 0.18, "O": 0.16}, "electronic_permittivity_in_the_slab's_middle_in_r²SCAN": 2.3, "change_of_the_vacuum_level_from_the_clean_face's_in_r²SCAN_eV": 0.5}, "lines": [{"line": "Hf 4f7/2", "atom": "Hf1", "which_is": "Hf in HfF4, bonded to 4 F, and to 2 O of the surface", "atoms_like_it_with_itself": 1, "bond_lengths_ang": {"F": [1.9, 1.91, 1.93, 1.97], "surface O": [2.32, 2.38]}, "height_over_the_clean_face's_outermost_heavy_atom_ang": -1.8, "binding_energy_eV": {"r²SCAN": 22.53, "HSE06": 22.58, "PBEsol": 22.1}, "shifts": [{"from": "free HfF4's Hf bonded to 4 F", "eV": {"r²SCAN": -2.68, "HSE06": -2.7, "PBEsol": -2.76}, "initial-state_part_in_r²SCAN_eV": -1.46, "final-state_part_in_r²SCAN_eV": -1.22}], "in_r²SCAN": {"bader_charge_without_and_with_the_hole_e": [2.74, 3.0], "species'_gain_of_bader_electrons_with_the_hole": 0.19, "correction_for_the_hole's_images_already_included_eV": 2.38}}, {"line": "F 1s", "atom": "F2", "which_is": "F in HfF4, bonded to Hf", "atoms_like_it_with_itself": 4, "bond_lengths_ang": {"Hf": [1.97]}, "height_over_the_clean_face's_outermost_heavy_atom_ang": -2.9, "binding_energy_eV": {"r²SCAN": 689.59, "HSE06": 689.54, "PBEsol": 689.56}, "shifts": [{"from": "free HfF4's F bonded to Hf", "eV": {"r²SCAN": -3.01, "HSE06": -3.06, "PBEsol": -3.05}, "initial-state_part_in_r²SCAN_eV": -1.87, "final-state_part_in_r²SCAN_eV": -1.14}], "in_r²SCAN": {"bader_charge_without_and_with_the_hole_e": [-0.74, 0.02], "species'_gain_of_bader_electrons_with_the_hole": 0.1, "range_of_the_like_atoms'_initial-state_shifts_from_this_one_eV": [-0.05, 0.19], "correction_for_the_hole's_images_already_included_eV": 2.34}}, {"line": "O 1s", "atom": "O3", "which_is": "surface O bonded to H and Si, and to Hf of the species", "atoms_like_it_with_itself": 2, "bond_lengths_ang": {"H": [0.97], "Si": [1.66], "species Hf": [2.32]}, "height_over_the_clean_face's_outermost_heavy_atom_ang": -3.3, "binding_energy_eV": {"r²SCAN": 538.62, "HSE06": 538.62, "PBEsol": 538.51}, "shifts": [{"from": "the substrate's own line", "eV": {"r²SCAN": 1.04, "HSE06": 1.08, "PBEsol": 0.97}, "initial-state_part_in_r²SCAN_eV": 0.66, "final-state_part_in_r²SCAN_eV": 0.38}], "in_r²SCAN": {"bader_charge_without_and_with_the_hole_e": [-1.47, null], "range_of_the_like_atoms'_initial-state_shifts_from_this_one_eV": [0.0, 0.25], "correction_for_the_hole's_images_already_included_eV": 2.31}}], "agreement_of_the_functionals": {"shifts_whose_sign_they_agree_on": 3, "shifts_whose_sign_they_disagree_on": 0, "their_mean_span": "0.08 eV, or 4% of the shifts' mean size"}, "clean_face's_top_atoms'_binding_energies_in_r²SCAN_eV": ["O bonded to H and Si, 3.2 Å deep: 537.10", "O bonded to H and Si, 3.8 Å deep: 538.13", "O bonded to 2 Si, 4.9 Å deep: 537.47"], "structure": {"about": "In Å, with z along the outward normal. The atoms with lines are numbered, and the rest of the species and the slab's nearest atoms follow.", "cell_ang": [[12.048, 0.0, 0.0], [-0.184, 12.041, 0.0], [0.0, 0.0, 24.0]], "atoms": ["Hf1 0.00 0.00 0.00", "F2 -1.60 -0.53 -1.01", "O3 0.51 -1.75 -1.44", "F -0.09 -1.22 1.46", "F 1.91 0.24 -0.12", "F -0.56 1.62 0.86", "H -0.37 -1.81 -1.84", "Si 1.71 -2.66 -2.13", "H 4.12 1.04 -0.33", "O 0.31 1.46 -1.86", "H -1.17 -8.11 1.00", "H 1.23 1.50 -2.16", "H -0.88 -3.31 0.18", "O 3.05 -1.79 -2.01", "O 1.27 -2.83 -3.69", "O 2.00 -4.02 -1.37", "O -2.19 2.03 -1.82", "H 1.97 3.03 0.85", "O -0.27 -0.81 -4.23", "H 1.34 -4.65 -1.01", "O -4.41 0.72 -1.86", "C 4.81 1.54 0.35", "Si -3.35 1.51 -2.80", "O -2.68 0.51 -3.89", "H 4.74 1.01 1.31", "Si 0.98 -1.70 -4.80", "Si -0.80 2.54 -2.42", "C -1.72 -7.18 0.83", "C -1.51 -4.19 0.11", "H -1.89 -4.29 -0.91"]}, "run_times": ["the ground state of a slab in VASP, in PBEsol and then r²SCAN and then HSE06, with its answer to a field (142 atoms): 1,255 s on 16 vCPUs (Intel Xeon).", "a core hole of a slab in VASP, in PBEsol and then r²SCAN and then HSE06, 3 runs (142 atoms): 813 to 1,004 s each on 16 vCPUs (Intel Xeon)."]}